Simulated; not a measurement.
{"formula": "TiVSb", "space_group": "I4/mmm", "property": "Mössbauer parameters", "of": {"nucleus": "121Sb"}, "method": {"name": "r²SCAN", "program": "dft", "known_error": "In our tests its isomer shifts missed 16 measured ones by 0.5 mm/s on average, and its quadrupole couplings missed 83 measured ones of various elements, three of them Sb's, by 10% in the median."}, "notes": ["The parameters are for atoms at rest. Velocities are for the γ ray of 37.13 keV. The coupling is eQVzz, for the ground level's tabulated quadrupole moment Q of −543 mb (Stone, IAEA, INDC(NDS)-0833, 2021).", "The hyperfine field rests on the calculated magnetic order, leaves out its orbital and dipolar parts, and isn't given as a value. At Sb in Pd₂MnSb it was 15% too large (Phys. Rev. C 13, OSTI 7362589).", "The isomer shift is against InSb, from the density at the nucleus by a straight line that is fitted to the measured shifts of 16 sites. In our tests that line put InSb itself at +0.47 mm/s, and not at zero. How well it ranks similar crystals hasn't been tested.", "Spin–orbit coupling is left out, which can move the gradients at and beside Sb. In our tests it moved some heavy elements' by next to nothing, and Bi's in Bi₂Se₃ by over half.", "The gradients are those of the magnetic state, whose order, uneven filling of the orbitals or slight distortion can give a site a gradient or an asymmetry that the structure's symmetry forbids."], "caution": "The crystal's structure or ground state is in some doubt; see the notes after the results.", "structure": {"cell": {"a": 3.942, "c": 13.819}, "sites": [["Ti", "4e", 0, 0, 0.1572], ["V", "4c", 0, 0.5, 0], ["Sb", "4e", 0, 0, 0.3596]], "relaxed_in": "r²SCAN", "starting_structure": "a calculated one from the Alexandria database"}, "values": {"sites": {"Sb": {"isomer_shift_mm_per_s": 2.4, "quadrupole_coupling_mm_per_s": 0.69, "Vzz_1e21_V_per_m2": -1.56, "asymmetry": 0, "Vzz_axis": "along c (towards a neighbouring Ti)", "contact_hyperfine_field_T": null}}}, "ground_state": {"method": "r²SCAN", "program": "dft", "energy_above_hull_meV_per_atom": 15, "magnetic_order": "antiferromagnetic"}, "notes_on_the_results": {"notes": ["At Sb the calculation gives a contact hyperfine field of zero.", "By Löwdin's projections, Sb's valence shell holds 1.53 s and 3.92 p electrons, of which the p orbital along the axis of Vzz holds 1.33 electrons, and the two across it 1.29 each on average. These counts move charge from anions to cations, so they compare only between sites with like neighbours, and to about 0.03 electron. In our tests an imbalance of under 0.2 electron followed the gradient poorly. In a few test crystals an s electron was worth about −19 mm/s of shift, and a p electron +1.", "The remaining notes are on the crystal's structure and ground state.", "Only some starts reach its moments, and DFT often gives such a metal moments that the real one lacks, so this one's may not be real."]}, "run_times": {"this_property": ["r²SCAN single point with electric field gradients, 2 runs (6 atoms, spin-polarised): 45 s (1,728 k-points) and 81 s (3,888 k-points) on 16 vCPUs (AMD EPYC).", "r²SCAN single point (6 atoms, 800 k-points, spin-polarised): 57 s on 4 vCPUs (AMD EPYC).", "Together these used 37 vCPU-minutes."]}}